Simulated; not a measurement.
{"what": "The least recoil energy that knocks S off a surface, as in sputtering and in the ion step of plasma atomic layer etching", "surface": "a monolayer of MoS₂, then modified (added O: 8 in the cell, or 5.7 per nm²)", "kick": "It's given to the S atom, along the outward normal.", "series": "Other records change the material, its ending, the modifier, its coverage, the kicked atoms or the angle.", "method": "Born–Oppenheimer molecular dynamics in plane-wave PAW DFT, with r²SCAN in VASP, a cutoff of 400 eV and no dipole correction. It has Γ alone, Gaussian smearing of 0.08 eV, whose free energy it follows, and the PAW files Mo, O and S.", "search": "The kicked atoms are given one common velocity, and the rest start still, at 0 K. Velocity Verlet moves them on VASP's forces, with no thermostat and a time step that keeps each move under about 0.1 Å. As bonds stretch, the electrons are solved again from spin-polarised starts, and a lower state is taken. A trial near the threshold then goes back to about where that state became the lower. The energy that it still gains is added to the outward motion of the kicked atoms and their ligands. A trial ends once the leading atom has turned back, or has come clear, with whatever it carries, by 2.5 Å more than the covalent radii's sum and at least 4 Å, or by 0.8 Å less once it's over the whole slab and pulled by under 0.2 eV/Å. One that does neither in 1.6 ps or 700 steps, or that nears the slab's next image, counts as not leaving. One that is clear counts as leaving if it has energy to spare. That is its kinetic energy along the normal, less the binding that remains and the numerical drift of the total energy, of which a hot molecule, or one with atoms that weren't kicked, is charged only its rise's share. The binding comes from the slab and the fragment calculated apart, each neutral and as it stands. Kicks are tried until one that takes it off and one that doesn't lie within 6%. That assumes that a stronger kick never does less, which can fail where the atom runs into others or can take them with it. Where that seemed likely, a weaker kick was tried too.", "limits": "This is one site and one direction, and counts only the first flight. What leaves is taken to be neutral, and the electrons stay in their lowest state that was found. Their total spin is free to change, which a real flight may be too quick for, and would then cost more. There are no vibrations, which would spread the threshold, and no spin–orbit coupling, which would lower it for a heavy open-shell atom. It isn't the ion energy at which sputtering begins, since an ion passes on only part of its energy, and that has to be turned outwards.", "check_against_measurements": "Three thresholds in r²SCAN were checked against electron-beam damage. A threshold's largest part is the energy to free an atom, which was checked by 24 elements' cohesive energies, without zero-point or spin–orbit terms. In r²SCAN those are a mean of 0.36 eV (6%) off, and the differences between elements 0.51 eV (25%), of which 94% have the right sign. The three thresholds meet the marks that were set beforehand, and those differences miss theirs, of 20%. Neither check has a surface of this sort, so it's unchecked.", "slab": "Mo₁₆O₈S₃₂, over 140 Å². The sheet has the bulk crystal's lattice, and hangs free. The modified layer is the lowest, in r²SCAN+rVV10 in our DFT code, of those that learned potentials proposed after 15,687 trial structures. A plasma leaves a layer that is less ordered, and often thicker. Its lattice is r²SCAN+rVV10's, from our DFT code. Its free atoms were relaxed in r²SCAN in VASP, to a largest force of 0.02 eV/Å.", "threshold_in_r²SCAN": {"eV": 6.62, "between_eV": [6.446, 6.802], "found": "as the middle of those two kicks, to within 2.7%", "the_S_leaves_just_above_it_as": "S", "ratio_to_the_frozen_removal_energy": 1.35}, "the_kicked_atoms": {"about": "In r²SCAN, before the kick. Bonds are judged by distance, up to 1.25 times the covalent radii's sum, but none is counted between a compound's cations, and only one for an H on a non-metal. Bader's charges scatter by about 0.1 e between like atoms.", "kicked_mass_Da": 32.1, "depth_of_the_S_under_the_highest_atom_Å": 4.55, "bonds_to_the_rest_Å": {"S–Mo": [2.37, 2.44], "S–S": [2.34]}, "in_the_way": "Going straight, a kicked S would pass 1.85 Å from O 49. They're 3.92 Å apart at rest, and their covalent radii sum to 1.71.", "Bader_charges_e": {"the_kicked_S": -0.37, "mean_of_the_atoms_that_hold_it": {"Mo": 1.17, "S": 0.18}}, "the_slab's_gap_on_these_k_points_eV": 0.79}, "frozen_removal_energy": {"about": "The energy to take the kicked atoms far away with every atom frozen, theirs and the slab's, as single points on the r²SCAN structure. The slab and the free atoms are each neutral, and each the lowest that a few starting spins led to. The other methods start from r²SCAN's electronic states, and only rVV10 has long-range dispersion. Nothing relaxes, so it's more than a desorption energy.", "eV": {"r²SCAN": 4.91, "r²SCAN+rVV10": 5.16, "PBEsol": 5.56, "RPBE": 4.27, "HSE06": 4.88}, "the_methods": "agree that it costs energy", "spread_eV": 1.29, "spread_%_of_r²SCAN's": 26.2, "moments_in_r²SCAN_μB": {"free S": 2, "the slab that is left": 0.0}}, "trials_in_r²SCAN": [{"kick_eV": 6.446, "outcome": "the S turned back", "after_fs": 480, "steps_calculated": 171, "highest_rise_Å": 7.26, "gained_by_changes_of_spin_state_eV": 0.02, "drift_of_the_total_energy_%_of_the_kick": 2.2}, {"kick_eV": 6.802, "outcome": "S leaves", "after_fs": 157, "steps_calculated": 71, "highest_rise_Å": 4.98, "kinetic_energy_along_the_normal_eV": 0.92, "binding_that_remains_eV": 0.06, "spare_eV": 0.85, "gained_by_changes_of_spin_state_eV": 0.03, "drift_of_the_total_energy_%_of_the_kick": 0.1}, {"kick_eV": 7.177, "outcome": "S leaves", "after_fs": 150, "steps_calculated": 73, "highest_rise_Å": 5.23, "kinetic_energy_along_the_normal_eV": 1.21, "binding_that_remains_eV": 0.05, "spare_eV": 1.16, "gained_by_changes_of_spin_state_eV": 0.03, "drift_of_the_total_energy_%_of_the_kick": 0.0}], "the_slowest_flight_that_left": {"about": "In r²SCAN, after the kick of 6.802 eV. The rise, the kinetic energy and the pull are along the normal, for the centre of mass of the kicked atoms with any ligands that hung on them, less any that have broken away. Their moment is that within the PAW spheres, which hold only part of it.", "columns": ["fs", "rise_Å", "kinetic_energy_eV", "the_cell's_potential_energy_eV", "pull_back_eV_per_Å", "moment_μB"], "rows": [[8.56, 0.53, 5.64, 1.15, 3.46, 0.0], [18.58, 1.06, 3.82, 2.89, 2.85, 0.42], [28.56, 1.5, 2.74, 3.86, 2.18, 0.51], [42.61, 2.03, 2.0, 4.48, 1.24, 1.01], [58.8, 2.54, 1.42, 4.72, 0.93, 1.18], [76.29, 3.02, 1.12, 4.63, 0.35, 1.19], [96.85, 3.54, 1.02, 4.18, 0.1, 1.18], [117.7, 4.05, 0.98, 4.07, 0.08, 1.18], [138.7, 4.55, 0.94, 4.35, 0.05, 1.16]], "hardest_pull_eV_per_Å": 3.64, "at_a_rise_of_Å": 0.71, "as_S_comes_clear": {"angle_from_the_normal_deg": 35, "kinetic_energy_of_its_sideways_motion_eV": 0.46, "kinetic_energy_of_the_slab_eV": 1.29, "largest_move_of_an_atom_of_the_slab_Å": 1.26}}, "least_energy_of_a_particle_that_could_give_the_kick": {"about": "By the kinematics of one elastic head-on collision, from the r²SCAN threshold. They hold only for one direct hit from behind the atom, as by an electron that has crossed a thin foil, and aren't thresholds for a plasma's ions.", "an_ion_eV": {"He": 16.8, "Ne": 6.99, "Ar": 6.7, "Kr": 8.27, "Xe": 10.5}, "an_electron_keV": 89.0}, "tests_of_the_method": {"The frozen removal energy in r²SCAN on a shifted 2×2 mesh": {"eV": 4.82, "difference_eV": -0.09, "difference_%": -1.9}}, "structure": {"about": "In Å, with atoms counted from 0.", "cell": [[12.693, 0.0, 0.0], [-6.346, 10.992, 0.0], [0.0, 0.0, 21.5]], "symbols": ["S", "S", "S", "S", "S", "S", "S", "S", "S", "S", "S", "S", "S", "S", "S", "S", "Mo", "Mo", "Mo", "Mo", "Mo", "Mo", "Mo", "Mo", "Mo", "Mo", "Mo", "Mo", "Mo", "Mo", "Mo", "S", "S", "S", "S", "S", "S", "S", "S", "S", "S", "S", "S", "S", "S", "S", "S", "O", "O", "O", "O", "Mo", "O", "O", "O", "O"], "positions": [[1.569, 0.931, 2.002], [-0.064, 3.734, 2.026], [-1.612, 6.42, 2.156], [-3.192, 9.096, 2.041], [4.768, 0.917, 1.985], [3.201, 3.636, 1.938], [1.702, 6.357, 1.75], [-0.004, 9.203, 1.963], [7.96, 0.941, 2.006], [6.373, 3.655, 1.981], [4.821, 6.43, 1.946], [3.226, 9.196, 1.967], [11.113, 0.947, 2.025], [9.527, 3.666, 2.055], [7.934, 6.43, 2.05], [6.348, 9.176, 2.014], [0.001, 1.882, 3.569], [-1.659, 4.636, 3.628], [-3.195, 7.282, 3.641], [-4.764, 10.086, 3.564], [3.18, 1.842, 3.53], [1.661, 4.631, 3.448], [-1.618, 10.103, 3.552], [6.349, 1.831, 3.558], [4.771, 4.584, 3.511], [3.194, 7.276, 3.454], [1.606, 10.109, 3.545], [9.519, 1.83, 3.599], [7.908, 4.574, 3.581], [6.328, 7.339, 3.576], [4.772, 10.094, 3.572], [1.596, 0.954, 5.109], [0.057, 3.78, 5.081], [-2.43, 8.38, 8.417], [-3.184, 9.181, 5.111], [4.744, 0.927, 5.106], [3.163, 3.703, 5.056], [0.666, 7.713, 3.317], [-0.055, 9.128, 5.041], [7.927, 0.9, 5.134], [6.31, 3.663, 5.119], [4.703, 6.408, 5.085], [3.167, 9.099, 5.095], [11.13, 0.935, 5.146], [9.48, 3.652, 5.158], [7.87, 6.399, 5.157], [6.342, 9.178, 5.137], [-3.202, 8.214, 9.593], [-2.171, 9.707, 7.949], [-1.081, 7.588, 8.498], [1.747, 6.277, 4.52], [-1.311, 6.324, 6.93], [-1.829, 6.3, 4.938], [0.396, 6.352, 6.745], [-2.993, 7.509, 7.248], [-1.704, 4.785, 7.555]], "held_atoms": [], "kicked_atoms": [38], "direction_of_the_kick": [0, 0, 1], "moves_of_over_0.2_Å_by_the_end_of_the_trial_at_6.802_eV": {"S 6": [0.2, -0.05, -0.04], "S 7": [0.06, -0.21, 0.19], "S 33": [-0.33, -0.3, 0.32], "S 37": [-0.74, 0.67, 0.77], "S 38": [1.23, 1.43, 4.98], "O 47": [-0.39, -0.72, 0.14], "O 48": [-0.53, -0.22, 0.63], "O 49": [-0.28, -0.17, 0.3], "O 53": [-0.19, 0.38, 0.05]}}, "run_times": ["r²SCAN relaxation in VASP (56 atoms): 1,241 s on 16 vCPUs (Intel Xeon).", "single point in VASP (r²SCAN), 6 runs (55 to 56 atoms): 103 to 1,224 s each on 16 vCPUs (AMD EPYC, Intel Xeon).", "single points of a free atom or molecule in VASP, in several spin states (r²SCAN) (1 atoms): 117 s on 16 vCPUs (AMD EPYC).", "a leg of a r²SCAN trajectory in VASP, 11 runs (56 atoms): 672 to 4,960 s each on 16 vCPUs (AMD EPYC, Intel Xeon).", "single points in VASP (r²SCAN, r²SCAN+rVV10, PBEsol, RPBE), 2 runs (55 to 56 atoms): 132 to 172 s each on 16 vCPUs (AMD EPYC).", "single points of a free atom or molecule in VASP, in several spin states (r²SCAN, r²SCAN+rVV10, PBEsol, RPBE) (1 atoms): 101 s on 16 vCPUs (AMD EPYC).", "r²SCAN single point in VASP, with Bader's charges by critic2 (56 atoms): 124 s on 16 vCPUs (AMD EPYC).", "single points in VASP (r²SCAN, HSE06), 2 runs (55 to 56 atoms): 385 to 408 s each on 16 vCPUs (AMD EPYC).", "single points of a free atom or molecule in VASP, in several spin states (r²SCAN, HSE06) (1 atoms): 87 s on 16 vCPUs (AMD EPYC)."]}